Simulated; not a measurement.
{"material": "amorphous SiO₂/largely crystalline HfO₂ with an oxide layer of 75% Sn and 25% Ce", "family": "dipole layers between amorphous silica and largely crystalline hafnia", "design": {"dopant": "Sn", "codopant": "Ce", "share": 25}, "added_cations_1e14_per_cm2": {"Ce": 1.81, "Sn": 5.44}, "method": "Learned potentials made this structure. NEP89 quenched the two films, and PET-MAD relaxed them, and then, with every mass set to 25 u, melted the middle of the stack at 5000 K, held it at 3200 K for 4.5 ps, cooled it to 1400 K in 9 ps and then to 100 K, and relaxed it. r²SCAN at 500 eV (PAW, Γ point, dipole correction) then relaxed it for up to 12 steps, towards 0.12 eV/Å. Atoms tagged 0 stayed where the potentials put them, and those tagged 2 moved as one body. The undoped stacks' and crystalline oxides' values were calculated beforehand in the DFT code, with the same PAW files. A threshold shift is the vacuum step of a blank, which is the same stack with a layer of HfO₂, less this stack's.", "check_against_measurements": "This method missed its check: for six elements, differences between mean shifts were 0.32 V off, where 0.25 was allowed and predicting no change gives 0.44. That supports a large change's direction, and not its size. The other quantities are unchecked. No measured shift was compared for Ce. No measured shift was compared for Sn.", "limits": "There is no silicon channel, gate metal or fixed charge, and the layer was put at the interface by hand. The potentials have no explicit long-range electrostatics. PET-MAD's energies favour large dipoles more than r²SCAN's do, so it probably exaggerates differences between layers. The slab's free faces can set its gap. The melt's height is fixed by an assumed volume for each oxide, which the added thickness mostly repeats.", "note": "This is one small glass. Its step scatters from glass to glass by 0.6 to 1.2 V, depending on the layer, so only the mean of many is a prediction. A state's shares are as the DFT code divides it among the atoms, and another division would give other shares.", "zero_of_the_shifts": "The blank only adds HfO₂ to HfO₂, which should shift nothing, yet its vacuum step lies 0.26 ± 0.05 V from that of the stack with no layer, for an unknown cause. So the zero of these shifts is unsure by about that much, and those from the blank were mostly more negative than the measured ones. This layer's mean shift is negative from the blank and positive from the stack with no layer, so the calculation doesn't show which way it moves a threshold.", "threshold_shift_of_all_cells_V": {"mean": -0.17, "standard_error": 0.061, "cells": 120, "mean_from_the_stack_with_no_layer": 0.108}, "r2SCAN": {"vacuum_step_hafnia_less_silica_eV": -0.963, "slab_gap_eV": 1.315, "highest_filled_state_shares": {"O": 0.94, "Si": 0.0, "Hf": 0.06, "Sn": 0.0, "Ce": 0.0}, "lowest_empty_state_shares": {"O": 0.04, "Si": 0.0, "Hf": 0.0, "Sn": 0.0, "Ce": 0.95}, "threshold_shift_V": -0.053, "largest_force_left_eV_per_angstrom": 0.096, "dopants": {"Ce": {"effective_coordination_number": 5.99, "oxygen_bond_angstrom": 2.29, "share_of_its_oxygens_on_Si": 0.31, "share_of_its_oxygens_on_Hf": 0.62}, "Sn": {"effective_coordination_number": 4.89, "oxygen_bond_angstrom": 2.02, "share_of_its_oxygens_on_Si": 0.39, "share_of_its_oxygens_on_Hf": 0.61}}, "Si_O_Si_bridges": 43, "oxygens_on_one_Si": 11, "O_O_bonds": 0}, "structure_from_the_learned_potentials": {"cell_angstrom": [10.5, 10.5, 29.0], "elements": "O Si O O O Si Si Si Si O O Si O O O O Si O O O O O O Si O Si O O O O O Si O O O O Si O O Si O O Si O Si Si O O O Si Si Si Si O Si Si O Si O O O Si Si O O O O O O O O O O Hf O O O Hf Hf Hf O O O Hf O O O O Hf Hf Hf Hf O Hf Hf O O O O O Hf Hf O O O Hf Hf Hf O O O O O O O Hf O O O O O O O Hf O O Hf Hf Hf O O Hf O O O O Hf O O O O O O Hf O O O O O O Sn Sn O Sn O O O O O O Sn O Ce O Ce Sn Sn O", "tags": "100111011111110000011000110101110111101010111000010100011101000001110001222211122121211111112122112221212221222211121112211212122111221122112212111111111111111111111111", "positions_angstrom": [[3.729, 2.701, 16.429], [4.524, 10.298, 5.69], [1.972, 4.996, 6.236], [3.449, 0.189, 9.6], [3.709, 1.571, 11.696], [4.28, 2.075, 13.12], [3.104, 3.962, 6.806], [10.283, 6.508, 12.117], [5.707, 8.699, 11.078], [0.869, 8.729, 10.243], [9.032, 6.374, 13.138], [0.775, 9.277, 11.816], [4.01, 0.656, 14.008], [7.296, 3.31, 10.516], [4.598, 0.019, 7.328], [3.506, 0.895, 5.026], [0.924, 6.164, 6.701], [7.426, 4.479, 6.083], [9.435, 8.549, 8.4], [0.916, 5.43, 12.436], [3.705, 8.567, 14.313], [1.912, 10.171, 6.631], [0.801, 6.593, 8.27], [9.848, 1.529, 6.034], [2.229, 9.711, 12.404], [0.582, 5.121, 16.518], [3.828, 8.836, 5.466], [10.426, 9.514, 18.257], [4.62, 3.964, 6.139], [3.343, 3.307, 13.556], [2.225, 3.78, 10.534], [0.016, 7.638, 9.316], [3.237, 8.404, 7.984], [7.836, 1.342, 11.949], [6.484, 4.807, 12.473], [4.797, 9.59, 12.072], [4.418, 1.294, 10.272], [7.57, 10.186, 7.283], [10.07, 5.862, 15.526], [2.565, 8.672, 6.51], [10.221, 10.415, 12.128], [9.697, 3.078, 6.441], [7.192, 2.947, 12.135], [5.587, 7.225, 11.729], [5.879, 5.716, 11.258], [2.15, 1.126, 5.91], [9.974, 0.565, 7.347], [9.91, 5.659, 6.317], [6.497, 2.114, 6.67], [3.61, 4.059, 9.76], [7.138, 0.727, 6.1], [7.457, 0.335, 10.73], [8.919, 4.444, 6.789], [8.658, 4.427, 8.407], [4.135, 9.626, 8.613], [7.322, 4.423, 9.324], [5.205, 8.787, 9.535], [3.629, 9.683, 13.172], [6.092, 4.233, 8.285], [4.387, 2.671, 9.488], [2.488, 2.455, 6.805], [8.942, 10.105, 8.165], [6.124, 3.7, 6.742], [1.508, 7.546, 6.027], [8.492, 1.073, 5.255], [7.005, 5.819, 10.085], [8.579, 0.326, 9.577], [9.915, 6.68, 10.526], [3.309, 4.565, 8.271], [6.03, 0.002, 5.154], [0.724, 1.404, 5.177], [4.515, 5.05, 10.683], [3.579, 2.741, 22.156], [5.329, 3.858, 22.437], [0.082, 5.268, 21.955], [5.322, 5.229, 23.906], [1.813, 4.527, 20.166], [7.065, 4.863, 19.777], [7.25, 0.239, 19.787], [7.082, 1.275, 23.546], [7.08, 0.018, 21.964], [4.695, 7.194, 16.959], [1.828, 10.479, 23.918], [3.666, 5.413, 19.837], [7.076, 7.992, 22.147], [8.164, 0.802, 17.898], [1.859, 9.81, 20.186], [0.278, 7.038, 18.993], [5.195, 8.01, 18.694], [3.699, 0.174, 19.848], [10.439, 0.333, 19.82], [7.579, 10.091, 16.35], [3.567, 5.269, 21.955], [1.615, 2.035, 17.045], [8.833, 3.857, 22.44], [8.826, 5.232, 23.907], [6.989, 3.464, 18.296], [2.272, 0.291, 16.318], [8.834, 10.479, 23.916], [5.33, 10.48, 23.92], [5.327, 9.11, 22.447], [10.434, 5.18, 19.69], [3.576, 0.017, 21.963], [10.278, 2.006, 16.097], [0.082, 2.742, 22.157], [3.573, 6.52, 23.54], [1.83, 3.859, 22.443], [8.495, 2.638, 16.871], [0.081, 0.019, 21.959], [0.075, 7.993, 22.15], [5.333, 2.422, 23.966], [1.822, 7.672, 23.97], [8.811, 9.222, 20.296], [7.046, 6.92, 14.642], [5.774, 9.421, 15.638], [3.581, 1.272, 23.546], [10.296, 4.412, 17.776], [5.733, 1.139, 17.032], [1.53, 3.903, 15.889], [1.832, 2.422, 23.974], [5.327, 7.669, 23.968], [3.214, 1.752, 18.731], [1.897, 6.034, 16.958], [7.074, 6.522, 23.536], [8.778, 1.302, 20.344], [7.072, 5.268, 21.951], [5.024, 2.66, 18.27], [8.827, 9.11, 22.443], [0.081, 1.271, 23.547], [4.114, 4.569, 18.054], [8.875, 9.698, 14.673], [9.699, 7.835, 14.969], [7.083, 2.743, 22.153], [8.823, 7.672, 23.967], [4.345, 5.636, 14.701], [8.36, 6.261, 19.154], [1.825, 9.11, 22.444], [3.575, 7.993, 22.156], [0.845, 8.318, 15.842], [7.794, 4.14, 15.793], [1.826, 5.23, 23.917], [8.831, 2.422, 23.973], [8.876, 4.084, 20.367], [0.075, 6.524, 23.54], [3.232, 7.262, 19.255], [8.385, 3.406, 13.15], [8.615, 8.2, 16.642], [5.53, 1.304, 19.763], [6.998, 9.052, 18.357], [5.97, 0.831, 10.237], [5.197, 7.43, 15.094], [1.752, 3.688, 12.417], [7.216, 9.285, 11.186], [8.97, 8.066, 18.629], [7.842, 1.414, 15.388], [0.328, 7.953, 12.725], [5.251, 9.31, 20.346], [5.637, 6.378, 19.726], [5.197, 3.943, 20.292], [0.631, 1.786, 18.732], [3.437, 4.737, 16.16], [3.899, 9.606, 18.052], [9.518, 1.197, 13.833], [0.579, 2.388, 13.174], [1.766, 8.319, 17.752], [7.773, 5.119, 14.127], [4.236, 0.204, 16.199], [5.82, 2.438, 12.926]]}, "structure_after_r2SCAN": {"cell_angstrom": [10.5, 10.5, 29.0], "elements": "O Si O O O Si Si Si Si O O Si O O O O Si O O O O O O Si O Si O O O O O Si O O O O Si O O Si O O Si O Si Si O O O Si Si Si Si O Si Si O Si O O O Si Si O O O O O O O O O O Hf O O O Hf Hf Hf O O O Hf O O O O Hf Hf Hf Hf O Hf Hf O O O O O Hf Hf O O O Hf Hf Hf O O O O O O O Hf O O O O O O O Hf O O Hf Hf Hf O O Hf O O O O Hf O O O O O O Hf O O O O O O Sn Sn O Sn O O O O O O Sn O Ce O Ce Sn Sn O", "tags": "100111011111110000011000110101110111101010111000010100011101000001110001222211122121211111112122112221212221222211121112211212122111221122112212111111111111111111111111", "positions_angstrom": [[3.586, 2.766, 16.165], [4.524, 10.298, 5.69], [1.972, 4.996, 6.236], [3.441, 0.186, 9.588], [3.718, 1.626, 11.636], [4.262, 2.132, 13.063], [3.104, 3.962, 6.806], [10.238, 6.523, 12.019], [5.693, 8.704, 11.061], [0.881, 8.735, 10.168], [8.895, 6.471, 12.914], [0.715, 9.294, 11.721], [3.928, 0.692, 13.897], [7.284, 3.328, 10.492], [4.598, 0.019, 7.328], [3.506, 0.895, 5.026], [0.924, 6.164, 6.701], [7.426, 4.479, 6.083], [9.435, 8.549, 8.4], [0.779, 5.386, 12.431], [3.546, 8.6, 14.191], [1.912, 10.171, 6.631], [0.801, 6.593, 8.27], [9.848, 1.529, 6.034], [2.145, 9.811, 12.285], [0.386, 5.147, 16.199], [3.828, 8.836, 5.466], [10.224, 9.55, 17.991], [4.62, 3.964, 6.139], [3.322, 3.374, 13.47], [2.212, 3.83, 10.498], [0.021, 7.646, 9.274], [3.237, 8.404, 7.984], [7.797, 1.387, 11.916], [6.5, 4.797, 12.447], [4.732, 9.594, 12.002], [4.419, 1.307, 10.223], [7.57, 10.186, 7.283], [9.804, 5.843, 15.219], [2.565, 8.672, 6.51], [10.093, 10.361, 12.025], [9.697, 3.078, 6.441], [7.167, 3.015, 12.119], [5.58, 7.23, 11.727], [5.888, 5.721, 11.247], [2.15, 1.126, 5.91], [9.974, 0.565, 7.347], [9.91, 5.659, 6.317], [6.497, 2.114, 6.67], [3.615, 4.064, 9.75], [7.138, 0.727, 6.1], [7.442, 0.355, 10.716], [8.919, 4.444, 6.789], [8.658, 4.427, 8.407], [4.135, 9.626, 8.613], [7.318, 4.442, 9.313], [5.22, 8.781, 9.509], [3.532, 9.731, 13.057], [6.092, 4.233, 8.285], [4.369, 2.674, 9.427], [2.488, 2.455, 6.805], [8.942, 10.105, 8.165], [6.124, 3.7, 6.742], [1.508, 7.546, 6.027], [8.492, 1.073, 5.255], [7.007, 5.845, 10.068], [8.568, 0.329, 9.567], [9.902, 6.675, 10.437], [3.309, 4.565, 8.271], [6.03, 0.002, 5.154], [0.724, 1.404, 5.177], [4.536, 5.039, 10.668], [3.357, 2.801, 21.871], [5.107, 3.918, 22.152], [-0.14, 5.328, 21.67], [5.1, 5.289, 23.621], [1.596, 4.57, 19.876], [6.853, 4.92, 19.516], [7.022, 0.306, 19.54], [6.86, 1.335, 23.262], [6.858, 0.078, 21.68], [4.651, 7.172, 16.717], [1.606, 10.539, 23.634], [3.445, 5.469, 19.558], [6.854, 8.052, 21.863], [8.023, 0.831, 17.702], [1.634, 9.888, 19.894], [0.057, 7.067, 18.705], [5.005, 8.043, 18.447], [3.478, 0.223, 19.579], [10.207, 0.398, 19.534], [7.388, 10.164, 16.134], [3.345, 5.329, 21.67], [1.489, 2.092, 16.79], [8.611, 3.917, 22.155], [8.604, 5.291, 23.622], [6.794, 3.466, 18.084], [2.089, 0.336, 16.074], [8.612, 10.539, 23.632], [5.108, 10.54, 23.635], [5.105, 9.17, 22.162], [10.227, 5.217, 19.41], [3.354, 0.077, 21.678], [10.149, 2.043, 15.834], [-0.14, 2.802, 21.873], [3.351, 6.58, 23.256], [1.608, 3.919, 22.159], [8.391, 2.669, 16.733], [-0.141, 0.079, 21.674], [-0.147, 8.053, 21.866], [5.111, 2.482, 23.681], [1.6, 7.732, 23.685], [8.598, 9.278, 20.017], [7.002, 6.944, 14.503], [5.627, 9.454, 15.395], [3.359, 1.332, 23.262], [10.123, 4.433, 17.47], [5.563, 1.155, 16.812], [1.362, 3.958, 15.548], [1.61, 2.481, 23.689], [5.105, 7.729, 23.684], [2.994, 1.798, 18.441], [1.674, 6.098, 16.608], [6.852, 6.582, 23.251], [8.557, 1.354, 20.116], [6.85, 5.328, 21.666], [4.837, 2.725, 18.018], [8.605, 9.17, 22.158], [-0.141, 1.33, 23.262], [3.876, 4.628, 17.774], [8.62, 9.74, 14.432], [9.402, 7.914, 14.694], [6.861, 2.803, 21.868], [8.601, 7.732, 23.682], [4.192, 5.723, 14.435], [8.141, 6.298, 18.856], [1.603, 9.17, 22.159], [3.353, 8.052, 21.872], [0.567, 8.358, 15.566], [7.602, 4.164, 15.711], [1.604, 5.29, 23.632], [8.609, 2.482, 23.688], [8.668, 4.139, 20.077], [-0.147, 6.584, 23.255], [3.017, 7.302, 18.93], [8.427, 3.44, 13.085], [8.411, 8.259, 16.415], [5.29, 1.361, 19.51], [6.784, 9.113, 18.107], [5.966, 0.842, 10.184], [5.124, 7.459, 14.86], [1.702, 3.689, 12.357], [7.187, 9.315, 11.204], [8.758, 8.11, 18.375], [7.734, 1.486, 15.229], [0.323, 7.947, 12.618], [5.027, 9.368, 20.07], [5.409, 6.427, 19.496], [4.969, 3.992, 19.993], [0.391, 1.85, 18.422], [3.265, 4.792, 15.862], [3.691, 9.625, 17.784], [9.451, 1.234, 13.706], [0.635, 2.264, 12.995], [1.533, 8.37, 17.451], [7.86, 5.16, 14.086], [4.069, 0.196, 16.005], [5.812, 2.461, 12.92]]}, "run_times": ["melt and quench of 2 cells with the learned potential PET-MAD, 64 runs (168 atoms): 2,030 to 7,468 s each on 4 vCPUs (AMD EPYC, Intel Xeon).", "r²SCAN relaxation, 128 runs (168 atoms): 374 to 7,427 s each on 16 vCPUs (AMD EPYC, Intel Xeon).", "HSE06 single point, 3 runs (168 atoms): 549 to 1,929 s each on 16 vCPUs (AMD EPYC, Intel Xeon)."]}